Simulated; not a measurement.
{"formula": "Y5ScN6", "space_group": "C2/m", "property": "Raman spectrum", "method": {"name": "harmonic modes at Γ, from force constants, Born charges and Raman tensors by perturbation theory in r²SCAN, with Placzek's formula for a powder's areas at 532 nm and 300 K, off resonance", "program": "The DFT code, with our own scripts for the modes, their symmetries and their areas", "known_error": "In our tests on 40 insulators, half of 110 measured Raman lines were met within 1.4%, and nine in ten within 7%; the line of largest area was the one that is measured strongest in 8 of 10 crystals (whose spectra we took from memory), and no efficiency was set against a measured one."}, "notes": ["Strongest means of largest area. Widths aren't calculated, and a narrow line may stand taller.", "Only a few kinds of bond are examined in naming a mode's motion, so it may also stretch others."], "caution": "Some of these results are doubtful; see the notes after them.", "values": {"lines_allowed_by_symmetry": 15, "strongest_line_cm-1": 586, "strongest_line_percent_of_area": 23, "strongest_line_efficiency_1e-9_per_cm_per_sr": 160, "total_efficiency_1e-9_per_cm_per_sr": 710, "lines": [{"frequency_cm-1": 155, "symmetry": "Bg", "area_percent_of_strongest": 12, "kinetic_energy_and_motion": "Y 98%"}, {"frequency_cm-1": 179, "symmetry": "Bg", "area_percent_of_strongest": 5, "kinetic_energy_and_motion": "Y 100%"}, {"frequency_cm-1": 199, "symmetry": "Ag", "area_percent_of_strongest": 80, "kinetic_energy_and_motion": "Y 99%"}, {"frequency_cm-1": 221, "symmetry": "Bg", "area_percent_of_strongest": 13, "kinetic_energy_and_motion": "Y 100%"}, {"frequency_cm-1": 251, "symmetry": "Ag", "area_percent_of_strongest": 41, "kinetic_energy_and_motion": "Y 99%"}, {"frequency_cm-1": 257, "symmetry": "Bg", "area_percent_of_strongest": 30, "kinetic_energy_and_motion": "Y 95%"}, {"frequency_cm-1": 320, "symmetry": "Bg", "area_percent_of_strongest": 30, "kinetic_energy_and_motion": "N 93%"}, {"frequency_cm-1": 341, "symmetry": "Ag", "area_percent_of_strongest": 52, "kinetic_energy_and_motion": "N 98%"}, {"frequency_cm-1": 407, "symmetry": "Bg", "area_percent_of_strongest": 31, "kinetic_energy_and_motion": "N 100%; stretches Y–N"}, {"frequency_cm-1": 413, "symmetry": "Ag", "area_percent_of_strongest": 10, "kinetic_energy_and_motion": "N 100%; stretches Y–N"}, {"frequency_cm-1": 418, "symmetry": "Bg", "area_percent_of_strongest": 3, "kinetic_energy_and_motion": "N 100%; stretches Y–N"}, {"frequency_cm-1": 436, "symmetry": "Bg", "area_percent_of_strongest": 12, "kinetic_energy_and_motion": "N 100%; stretches Y–N"}, {"frequency_cm-1": 482, "symmetry": "Ag", "area_percent_of_strongest": 11, "kinetic_energy_and_motion": "N 100%"}, {"frequency_cm-1": 511, "symmetry": "Ag", "area_percent_of_strongest": 12, "kinetic_energy_and_motion": "N 100%; stretches Y–N"}, {"frequency_cm-1": 586, "symmetry": "Ag", "area_percent_of_strongest": 100, "kinetic_energy_and_motion": "N 100%; stretches Y–N"}], "optical_modes_by_where_symmetry_allows_them": {"Raman": "7Ag + 8Bg", "infrared": "7Au + 11Bu"}, "mean_electronic_permittivity": 9.74}, "structure": {"cell": {"a": 5.923, "b": 10.26, "c": 5.92, "beta": 109.47}, "sites": [["Y", "2a", 0, 0, 0], ["Y", "4g", 0, 0.335, 0], ["Y", "4h", 0, 0.1669, 0.5], ["Sc", "2d", 0, 0.5, 0.5], ["N", "4i", 0.2568, 0, 0.7452], ["N", "8j", 0.2443, 0.3375, 0.7455]], "relaxed_in": "r²SCAN", "starting_structure": "a calculated one from the Alexandria database"}, "ground_state": {"method": "r²SCAN", "program": "dft", "energy_above_hull_meV_per_atom": 35, "magnetic_order": "none"}, "notes_on_the_results": {"notes": ["The line at 199 cm⁻¹ is 80% as strong as the strongest, so the calculation's error could make them change places.", "In the vibration at 586 cm⁻¹, with the largest move of an atom taken as 0.1 Å, the first-order changes of length include +0.03 Å for Sc–N (2.36 Å long) and −0.07 to +0.07 Å for Y–N (2.40 to 2.49 Å long, and changing most at 2.40).", "For the three strongest lines, the sites with at least 15% of the kinetic energy are: N2 (64%) and N1 (36%) in the Ag line at 586 cm⁻¹; Y3 (50%) and Y2 (49%) in the Ag line at 199 cm⁻¹; N1 (65%) and N2 (33%) in the Ag line at 341 cm⁻¹. An element's sites are numbered in the structure's order.", "With a least direct gap of only 0.98 eV in r²SCAN, the Raman strengths are rough, and in our test a gap of 1.2 eV gave ZnO the wrong strongest line. They grow fast as a gap narrows, so any error in the gap shows in them, and a laser of 2.33 eV that is near the real gap, or above it, gives other strengths, by resonance.", "A separate calculation of its harmonic spectrum, by frozen waves, found no imaginary mode at its own wavevectors.", "The remaining notes are on the crystal's structure and ground state.", "At its size, the gap in r²SCAN is typically 20 to 40% too narrow, by our tests, and can be under half the real one."]}, "run_times": {"this_property": ["r²SCAN DFPT Γ-point phonons, permittivity and Born charges with their ground state (12 atoms, 135 k-points, 525-point k-mesh for the density and further k-points of its own for the field's response): 1.7 min on 16 vCPUs (AMD EPYC).", "r²SCAN DFPT Raman tensors and χ⁽²⁾ with their ground state (12 atoms, 4×4×4 k-mesh, 9×9×9 k-mesh for the density and further k-points of its own for the field's response): 14 min on 16 vCPUs (AMD EPYC).", "Together these used 4.1 vCPU-hours."]}}